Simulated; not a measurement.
{"material": "Ti₂AlN on ZnTe(001)", "family": "semiconductors under one contact", "design": {"semiconductor": "ZnTe", "face": "(001)", "contact": "Ti2AlN"}, "name": "Ti₂AlN on ZnTe(001)", "semiconductor": "ZnTe", "semiconductor_face": "(001)", "contact": "Ti2AlN", "contact_structure": "MAX phase", "contact_space_group": "P6_3/mmc", "spin": "none, so any magnetic order is left out", "terminating_element": null, "segregated_element": null, "method": "Periodic cells of alternating semiconductor and contact, each with two interfaces and its own orientation of the contact, which takes the strain. The learned potential PET-MAD chose each cell's endings and arrangement. Our DFT code then relaxed all but the semiconductor's middle in r²SCAN (PAW, 480 eV). A barrier joins r²SCAN's Fermi level to the bulk's HSE06 band edges through the electrostatic potential in that middle, with spin–orbit coupling in the valence edge. It and the interface energy are means of the cell's two interfaces. The interface energy is against the bulk semiconductor and the strained contact, whose strain energy is the learned potential's, at the chemical potentials given, which are in the middle of any range that is left free, and against the pure element for any added atoms. That with no reservoir has each cell at the potentials that favour it least, of those that the two crystals allow. A relaxation has settled once its forces are under 0.12 eV/Å and the next step promises under 0.03 eV, or once they are under 0.35 eV/Å and two steps have gained under 0.03 eV.", "check_against_measurements": {"summary": "The calculated electron barriers were compared with 84 published values, for cleanly laid metals and a few silicides on 16 semiconductors, and their difference between two semiconductors under one contact was 0.42 eV off (root mean square), or 0.38 eV without two partly finished cases. Diamond, SiC, GaN and ZnO were then set aside, as their barriers had been 0.6 to 1.2 eV off in separate checks of changing the contact, and on the other eleven it was 0.30 eV off, against 0.58 eV for predicting none, with barriers that were 0.16 eV too low on average, and nearly 0.4 eV on ZnS, ZnTe and CdTe. The difference between two contacts on one III–V crystal was worse than predicting none, and so was that between two nitrides or other such compounds on Si or Ge. On Ge, counting a later comparison, six of the seven contacts that were calculated under 0.35 eV measure 0.49 to 0.60. The ordered alloys, InAs, GaSb, AlSb, AlP, BP, BAs, BeTe, CdSe, the polar faces of CdS, compound contacts on any of these but Si and Ge, hole barriers, interface energies and the effect of changing the face are unchecked.", "properties": {"electron barrier": {"bar": "missed, with an error in a change of 0.42 eV, against a bar of 0.40 and 1.50 for predicting no change, once two partly finished cases are counted", "least_change_taken_as_resolved": "0.45 eV"}}, "failed": {"a barrier's change between two contacts on one III–V crystal": "an error in a change of 0.22 eV, against a bar of 0.40 and 0.17 for predicting no change", "a barrier's change between two nitrides or other such compounds on Si or Ge": "an error in a change of 0.36 eV, against a bar of 0.40 and 0.26 for predicting no change"}}, "notes": ["every interface is clean and at 0 K; the search lets the outer 3 to 4 Å of each crystal mix, which for a reactive metal can take up most or all of the contact, as that may be only 11 Å thick", "the search is short and can miss the lowest arrangement, and the barriers have no image lowering or band bending", "the k-mesh is shifted to leave out the zone's centre, so states at a band's very edge aren't sampled; a negative barrier means that the Fermi level lies in the band, and its size is rough", "VASP supplied the band edges' small steps from the k-mesh to the true extrema, and the spin–orbit shift"], "caution": "Some of these results are doubtful; see the notes after them.", "electron_barrier_eV": 1.24, "hole_barrier_eV": 0.72, "hse06_band_gap_eV": 1.96, "interface_energy_J_per_m2": -0.37, "interface_energy_with_no_reservoir_J_per_m2": 1.72, "values_are": "means over the cells", "cells_without_a_result": 0, "barrier_standard_error_eV": 0.1, "barrier_standard_error_is": "from the difference between a cell's two interfaces", "chemical_potentials_against_the_elements_eV": {"Zn": -0.57, "Te": -0.57, "Ti": -0.86, "Al": -1.73, "N": -1.73}, "cells": [{"contact_face": "(0001)", "contact_strains_percent": [2.7, -1.2], "area_angstrom2": 93.5, "formula": "Al24N36Te47Ti72Zn40", "electron_barrier_eV": 1.13, "hole_barrier_eV": 0.83, "interface_energy_J_per_m2": -0.44, "rough_electron_barriers_at_the_semiconductors_upper_and_lower_faces_from_the_field_in_its_middle_eV": [0.96, 1.3], "k_mesh": [4, 2, 1], "largest_force_eV_per_angstrom": 0.083, "relaxation_settled": true, "thickest_mixed_layer_angstrom": 0.0, "contact_atoms": 132, "contact_atoms_over_3.6_angstrom_from_the_semiconductors": 99, "structure_from_the_learned_potential": {"lattice_angstrom": [[4.324, 4.324, 0.0], [-12.971, 8.647, 0.0], [-2.725, 2.71, 44.526]], "species": ["Ti", "Ti", "Ti", "Ti", "Ti", "Ti", "Ti", "Ti", "Ti", "Ti", "Ti", "Ti", "N", "N", "N", "N", "N", "N", "N", "N", "N", "N", "N", "N", "Ti", "Ti", "Ti", "Ti", "Ti", "Ti", "Ti", "Ti", "Ti", "Ti", "Ti", "Ti", "Te", "Te", "Te", "Te", "Zn", "Te", "Te", "Zn", "Zn", "Zn", "Zn", "Te", "Te", "Te", "Te", "Te", "Zn", "Zn", "Zn", "Zn", "Zn", "Te", "Te", "Te", "Te", "Te", "Zn", "Zn", "Zn", "Zn", "Zn", "Te", "Te", "Te", "Te", "Te", "Zn", "Zn", "Zn", "Zn", "Zn", "Te", "Te", "Te", "Te", "Te", "Zn", "Zn", "Zn", "Zn", "Zn", "Te", "Te", "Te", "Te", "Te", "Zn", "Zn", "Zn", "Zn", "Zn", "Te", "Te", "Te", "Te", "Te", "Zn", "Zn", "Zn", "Zn", "Zn", "Te", "Te", "Te", "Te", "Te", "Zn", "Zn", "Zn", "Zn", "Te", "Te", "Zn", "Te", "Te", "Te", "Te", "Ti", "Ti", "Ti", "Ti", "Ti", "Ti", "Ti", "Ti", "Ti", "Ti", "Ti", "Ti", "N", "N", "N", "N", "N", "N", "N", "N", "N", "N", "N", "N", "Ti", "Ti", "Ti", "Ti", "Ti", "Ti", "Ti", "Ti", "Ti", "Ti", "Ti", "Ti", "Al", "Al", "Al", "Al", "Al", "Al", "Al", "Al", "Al", "Al", "Al", "Al", "Ti", "Ti", "Ti", "Ti", "Ti", "Ti", "Ti", "Ti", "Ti", "Ti", "Ti", "Ti", "N", "N", "N", "N", "N", "N", "N", "N", "N", "N", "N", "N", "Ti", "Ti", "Ti", "Ti", "Ti", "Ti", "Ti", "Ti", "Ti", "Ti", "Ti", "Ti", "Al", "Al", "Al", "Al", "Al", "Al", "Al", "Al", "Al", "Al", "Al", "Al"], "cartesian_positions_angstrom": [[3.11, 3.123, -17.404], [-9.119, 8.853, -17.409], [-6.953, 11.023, -17.41], [0.942, 0.963, -17.399], [-6.246, 8.144, -17.359], [0.226, 3.837, -17.348], [-8.407, 5.986, -17.355], [-1.918, 1.673, -17.337], [-5.508, 5.259, -17.316], [-3.352, 7.42, -17.309], [-0.482, 6.712, -17.286], [-2.641, 4.553, -17.288], [-8.179, 12.251, -16.312], [-10.339, 10.078, -16.296], [1.946, 4.294, -16.246], [-7.462, 9.351, -16.25], [-9.613, 7.194, -16.233], [-0.24, 2.149, -16.212], [-6.747, 6.479, -16.2], [-4.572, 8.646, -16.199], [-1.671, 7.907, -16.167], [-3.841, 5.759, -16.16], [-3.135, 2.866, -16.145], [-0.958, 5.038, -16.13], [-8.669, 10.569, -15.206], [-10.825, 8.41, -15.177], [-7.21, 4.805, -15.088], [0.765, 5.474, -15.076], [-5.091, 6.98, -15.08], [-1.452, 3.342, -15.052], [-5.791, 9.825, -15.06], [1.455, 2.628, -15.052], [-7.954, 7.701, -14.995], [-0.691, 0.438, -14.959], [-4.342, 4.109, -14.892], [-2.177, 6.258, -14.88], [-9.38, 9.17, -13.025], [-7.861, 11.899, -12.983], [-8.45, 5.872, -12.879], [-0.254, 2.332, -12.835], [-6.281, 8.057, -12.812], [-0.014, 6.501, -12.762], [-4.059, 5.992, -12.764], [2.024, 4.18, -12.769], [-2.154, 8.175, -12.567], [-2.204, 2.343, -10.747], [-6.57, 10.965, -10.521], [-6.514, 8.486, -10.099], [2.156, 4.23, -10.002], [-6.435, 4.531, -10.01], [-2.156, 4.681, -9.902], [-10.829, 9.008, -9.75], [-4.241, 8.548, -8.554], [-4.331, 4.318, -8.45], [-0.06, 4.337, -8.404], [-8.666, 8.579, -8.344], [4.317, 4.324, -8.33], [-0.017, 2.188, -6.86], [-8.652, 6.395, -6.912], [-8.632, 10.787, -6.861], [0.019, 6.499, -6.878], [-4.336, 6.486, -6.889], [-6.486, 10.809, -5.35], [-2.162, 6.486, -5.35], [-6.486, 6.486, -5.35], [2.162, 2.162, -5.35], [-2.162, 2.162, -5.35], [-10.809, 8.647, -3.822], [-2.162, 8.647, -3.822], [-6.486, 8.647, -3.822], [2.162, 4.324, -3.822], [-2.162, 4.324, -3.822], [-4.324, 8.647, -2.293], [0.0, 4.324, -2.293], [-4.324, 4.324, -2.293], [-8.647, 8.647, -2.293], [4.324, 4.324, -2.293], [-8.647, 6.486, -0.764], [0.0, 6.486, -0.764], [-4.324, 6.486, -0.764], [-8.647, 10.809, -0.764], [0.0, 2.162, -0.764], [-2.162, 6.486, 0.764], [2.162, 2.162, 0.764], [-2.162, 2.162, 0.764], [-6.486, 6.486, 0.764], [-6.486, 10.809, 0.764], [-2.162, 8.647, 2.293], [2.162, 4.324, 2.293], [-2.162, 4.324, 2.293], [-6.486, 8.647, 2.293], [-10.809, 8.647, 2.293], [0.0, 4.324, 3.822], [-8.647, 8.647, 3.822], [4.324, 4.324, 3.822], [-4.324, 4.324, 3.822], [-4.324, 8.647, 3.822], [0.0, 6.486, 5.35], [-8.647, 10.809, 5.35], [0.0, 2.162, 5.35], [-4.324, 6.486, 5.35], [-8.647, 6.486, 5.35], [2.14, 2.157, 6.875], [-6.494, 6.569, 6.856], [-6.49, 10.811, 6.87], [-2.179, 2.201, 6.93], [-2.164, 6.336, 6.823], [-10.458, 8.639, 8.295], [-6.381, 4.303, 8.208], [-1.951, 4.324, 8.459], [-6.54, 8.647, 8.565], [2.013, 4.327, 8.618], [-12.815, 8.543, 9.108], [-4.174, 8.552, 9.597], [-4.212, 4.298, 9.626], [-6.705, 8.54, 11.371], [-4.237, 6.367, 11.405], [-8.527, 6.245, 11.415], [1.517, 4.594, 11.4], [-0.601, 6.743, 11.412], [-0.775, 2.503, 11.476], [-7.619, 11.651, 11.551], [-10.396, 10.162, 11.591], [-6.117, 10.171, 13.535], [-4.662, 4.357, 13.552], [-2.45, 6.564, 13.561], [1.14, 2.922, 13.578], [-1.054, 0.759, 13.639], [-8.248, 7.994, 13.645], [-7.537, 5.097, 13.67], [-5.413, 7.302, 13.671], [-1.765, 3.672, 13.687], [0.428, 5.784, 13.689], [-11.113, 8.689, 13.746], [-8.959, 10.841, 13.77], [-5.848, 5.592, 14.76], [-2.985, 4.886, 14.771], [-3.702, 7.745, 14.772], [-2.229, 1.98, 14.789], [-0.084, 4.124, 14.791], [0.642, 1.254, 14.806], [-8.735, 6.307, 14.811], [-0.797, 7.03, 14.801], [2.799, 3.406, 14.823], [-6.587, 8.489, 14.838], [-9.45, 9.179, 14.873], [-7.28, 11.339, 14.888], [-4.175, 6.07, 15.91], [-2.011, 8.235, 15.917], [-3.451, 3.194, 15.921], [-1.295, 5.355, 15.926], [-4.894, 8.957, 15.938], [-0.563, 2.459, 15.94], [1.594, 4.619, 15.948], [-7.049, 6.78, 15.954], [-9.922, 7.491, 15.984], [-8.503, 12.562, 15.988], [-10.672, 10.397, 15.988], [-7.761, 9.659, 15.989], [0.38, 5.841, 18.172], [-1.063, 0.798, 18.188], [-1.78, 3.681, 18.171], [1.097, 2.961, 18.187], [-8.984, 10.882, 18.201], [-6.087, 10.148, 18.195], [-7.538, 5.113, 18.177], [-11.145, 8.715, 18.199], [-8.251, 7.984, 18.197], [-5.377, 7.275, 18.177], [-2.502, 6.561, 18.164], [-4.663, 4.402, 18.163], [1.589, 4.629, 20.408], [-8.496, 12.552, 20.412], [-0.573, 2.467, 20.409], [-10.658, 10.39, 20.412], [-7.772, 9.666, 20.417], [-4.891, 8.948, 20.416], [-2.013, 8.232, 20.406], [-9.934, 7.504, 20.418], [-7.053, 6.786, 20.414], [-4.175, 6.07, 20.406], [-1.295, 5.352, 20.402], [-3.457, 3.19, 20.402], [-0.089, 4.147, 21.559], [2.796, 3.422, 21.562], [-2.252, 1.985, 21.558], [0.635, 1.26, 21.562], [-9.451, 9.184, 21.566], [-6.569, 8.465, 21.57], [-3.69, 7.749, 21.565], [-7.289, 11.346, 21.567], [-8.731, 6.303, 21.57], [-5.852, 5.586, 21.566], [-2.973, 4.869, 21.558], [-0.81, 7.03, 21.558], [0.393, 5.826, 22.706], [-1.044, 0.776, 22.709], [-1.77, 3.664, 22.705], [1.118, 2.937, 22.709], [-8.966, 10.86, 22.714], [-6.084, 10.14, 22.724], [-7.529, 5.1, 22.723], [-11.128, 8.698, 22.713], [-8.245, 7.978, 22.724], [-5.367, 7.262, 22.723], [-2.49, 6.547, 22.713], [-4.652, 4.385, 22.712], [1.61, 4.61, 24.911], [-8.471, 12.526, 24.928], [-0.558, 2.449, 24.914], [-10.631, 10.361, 24.928], [-7.748, 9.642, 24.954], [-4.875, 8.93, 24.972], [-2.004, 8.226, 24.954], [-9.909, 7.483, 24.954], [-7.033, 6.772, 24.972], [-4.169, 6.065, 24.954], [-1.296, 5.35, 24.923], [-3.455, 3.192, 24.925]]}, "structure_relaxed_in_r2scan": {"lattice_angstrom": [[4.324, 4.324, 0.0], [-12.971, 8.647, 0.0], [-2.716, 2.719, 44.598]], "species": ["Ti", "Ti", "Ti", "Ti", "Ti", "Ti", "Ti", "Ti", "Ti", "Ti", "Ti", "Ti", "N", "N", "N", "N", "N", "N", "N", "N", "N", "N", "N", "N", "Ti", "Ti", "Ti", "Ti", "Ti", "Ti", "Ti", "Ti", "Ti", "Ti", "Ti", "Ti", "Te", "Te", "Te", "Te", "Zn", "Te", "Te", "Zn", "Zn", "Zn", "Zn", "Te", "Te", "Te", "Te", "Te", "Zn", "Zn", "Zn", "Zn", "Zn", "Te", "Te", "Te", "Te", "Te", "Zn", "Zn", "Zn", "Zn", "Zn", "Te", "Te", "Te", "Te", "Te", "Zn", "Zn", "Zn", "Zn", "Zn", "Te", "Te", "Te", "Te", "Te", "Zn", "Zn", "Zn", "Zn", "Zn", "Te", "Te", "Te", "Te", "Te", "Zn", "Zn", "Zn", "Zn", "Zn", "Te", "Te", "Te", "Te", "Te", "Zn", "Zn", "Zn", "Zn", "Zn", "Te", "Te", "Te", "Te", "Te", "Zn", "Zn", "Zn", "Zn", "Te", "Te", "Zn", "Te", "Te", "Te", "Te", "Ti", "Ti", "Ti", "Ti", "Ti", "Ti", "Ti", "Ti", "Ti", "Ti", "Ti", "Ti", "N", "N", "N", "N", "N", "N", "N", "N", "N", "N", "N", "N", "Ti", "Ti", "Ti", "Ti", "Ti", "Ti", "Ti", "Ti", "Ti", "Ti", "Ti", "Ti", "Al", "Al", "Al", "Al", "Al", "Al", "Al", "Al", "Al", "Al", "Al", "Al", "Ti", "Ti", "Ti", "Ti", "Ti", "Ti", "Ti", "Ti", "Ti", "Ti", "Ti", "Ti", "N", "N", "N", "N", "N", "N", "N", "N", "N", "N", "N", "N", "Ti", "Ti", "Ti", "Ti", "Ti", "Ti", "Ti", "Ti", "Ti", "Ti", "Ti", "Ti", "Al", "Al", "Al", "Al", "Al", "Al", "Al", "Al", "Al", "Al", "Al", "Al"], "cartesian_positions_angstrom": [[3.112, 3.112, -17.402], [-9.127, 8.842, -17.378], [-6.96, 11.015, -17.39], [0.942, 0.943, -17.395], [-6.252, 8.129, -17.363], [0.231, 3.83, -17.385], [-8.412, 5.967, -17.366], [-1.921, 1.662, -17.364], [-5.511, 5.241, -17.345], [-3.36, 7.414, -17.345], [-0.492, 6.708, -17.316], [-2.648, 4.554, -17.326], [-8.189, 12.25, -16.271], [-10.361, 10.084, -16.275], [1.927, 4.298, -16.262], [-7.471, 9.343, -16.225], [-9.629, 7.174, -16.198], [-0.254, 2.169, -16.232], [-6.739, 6.451, -16.208], [-4.575, 8.625, -16.188], [-1.676, 7.895, -16.172], [-3.844, 5.747, -16.174], [-3.142, 2.864, -16.166], [-0.962, 5.04, -16.151], [-8.695, 10.566, -15.155], [-10.843, 8.423, -15.117], [-7.215, 4.793, -15.084], [0.739, 5.486, -15.082], [-5.08, 6.947, -15.078], [-1.466, 3.363, -15.092], [-5.803, 9.805, -15.065], [1.415, 2.666, -15.077], [-7.958, 7.668, -15.034], [-0.717, 0.468, -14.998], [-4.352, 4.103, -14.921], [-2.174, 6.26, -14.931], [-9.233, 9.056, -13.017], [-7.987, 11.987, -12.971], [-8.47, 5.823, -12.87], [-0.282, 2.411, -12.858], [-6.266, 7.999, -12.828], [-0.019, 6.48, -12.763], [-4.045, 5.977, -12.779], [1.993, 4.238, -12.81], [-2.113, 8.2, -12.61], [-2.172, 2.351, -10.709], [-6.626, 10.96, -10.556], [-6.516, 8.482, -10.106], [2.154, 4.228, -10.013], [-6.422, 4.512, -10.01], [-2.153, 4.691, -9.874], [-10.805, 8.994, -9.748], [-4.237, 8.539, -8.57], [-4.324, 4.311, -8.437], [-0.053, 4.336, -8.39], [-8.668, 8.566, -8.325], [4.324, 4.325, -8.342], [-0.015, 2.179, -6.853], [-8.649, 6.38, -6.904], [-8.629, 10.789, -6.861], [0.019, 6.495, -6.862], [-4.338, 6.486, -6.88], [-6.486, 10.809, -5.35], [-2.162, 6.486, -5.35], [-6.486, 6.486, -5.35], [2.162, 2.162, -5.35], [-2.162, 2.162, -5.35], [-10.809, 8.647, -3.822], [-2.162, 8.647, -3.822], [-6.486, 8.647, -3.822], [2.162, 4.324, -3.822], [-2.162, 4.324, -3.822], [-4.324, 8.647, -2.293], [0.0, 4.324, -2.293], [-4.324, 4.324, -2.293], [-8.647, 8.647, -2.293], [4.324, 4.324, -2.293], [-8.647, 6.486, -0.764], [0.0, 6.486, -0.764], [-4.324, 6.486, -0.764], [-8.647, 10.809, -0.764], [0.0, 2.162, -0.764], [-2.162, 6.486, 0.764], [2.162, 2.162, 0.764], [-2.162, 2.162, 0.764], [-6.486, 6.486, 0.764], [-6.486, 10.809, 0.764], [-2.162, 8.647, 2.293], [2.162, 4.324, 2.293], [-2.162, 4.324, 2.293], [-6.486, 8.647, 2.293], [-10.809, 8.647, 2.293], [0.0, 4.324, 3.822], [-8.647, 8.647, 3.822], [4.324, 4.324, 3.822], [-4.324, 4.324, 3.822], [-4.324, 8.647, 3.822], [0.0, 6.486, 5.35], [-8.647, 10.809, 5.35], [0.0, 2.162, 5.35], [-4.324, 6.486, 5.35], [-8.647, 6.486, 5.35], [2.139, 2.159, 6.87], [-6.49, 6.581, 6.861], [-6.484, 10.83, 6.87], [-2.179, 2.205, 6.937], [-2.169, 6.335, 6.819], [-10.474, 8.661, 8.293], [-6.392, 4.305, 8.194], [-1.968, 4.331, 8.451], [-6.57, 8.653, 8.551], [2.027, 4.33, 8.612], [-12.81, 8.497, 9.182], [-4.202, 8.558, 9.57], [-4.23, 4.313, 9.642], [-6.599, 8.478, 11.394], [-4.254, 6.378, 11.397], [-8.435, 6.212, 11.424], [1.465, 4.574, 11.407], [-0.61, 6.756, 11.424], [-0.853, 2.507, 11.464], [-7.533, 11.522, 11.533], [-10.502, 10.304, 11.579], [-6.077, 10.154, 13.556], [-4.653, 4.371, 13.58], [-2.45, 6.553, 13.582], [1.116, 2.916, 13.611], [-1.061, 0.748, 13.641], [-8.204, 7.958, 13.65], [-7.506, 5.09, 13.703], [-5.398, 7.288, 13.677], [-1.753, 3.666, 13.688], [0.414, 5.791, 13.668], [-11.103, 8.681, 13.682], [-8.956, 10.823, 13.717], [-5.836, 5.594, 14.768], [-2.981, 4.884, 14.756], [-3.692, 7.741, 14.772], [-2.237, 1.979, 14.78], [-0.101, 4.135, 14.802], [0.625, 1.245, 14.777], [-8.712, 6.302, 14.818], [-0.799, 7.028, 14.793], [2.794, 3.402, 14.797], [-6.578, 8.476, 14.84], [-9.438, 9.158, 14.836], [-7.275, 11.33, 14.835], [-4.166, 6.065, 15.92], [-1.999, 8.228, 15.939], [-3.455, 3.197, 15.944], [-1.31, 5.362, 15.951], [-4.9, 8.958, 15.954], [-0.581, 2.458, 15.951], [1.579, 4.625, 15.951], [-7.051, 6.786, 15.975], [-9.938, 7.495, 15.969], [-8.508, 12.557, 15.962], [-10.678, 10.394, 15.95], [-7.767, 9.665, 15.976], [0.364, 5.853, 18.192], [-1.078, 0.805, 18.199], [-1.79, 3.688, 18.193], [1.085, 2.964, 18.197], [-8.996, 10.89, 18.202], [-6.112, 10.164, 18.21], [-7.555, 5.119, 18.202], [-11.164, 8.715, 18.197], [-8.273, 8.0, 18.204], [-5.386, 7.291, 18.201], [-2.514, 6.576, 18.191], [-4.671, 4.406, 18.186], [1.586, 4.626, 20.441], [-8.503, 12.553, 20.439], [-0.578, 2.466, 20.44], [-10.663, 10.387, 20.437], [-7.781, 9.669, 20.442], [-4.896, 8.95, 20.445], [-2.016, 8.23, 20.44], [-9.942, 7.51, 20.442], [-7.062, 6.792, 20.441], [-4.176, 6.07, 20.44], [-1.298, 5.351, 20.435], [-3.458, 3.188, 20.432], [-0.087, 4.141, 21.586], [2.795, 3.417, 21.59], [-2.248, 1.978, 21.59], [0.635, 1.256, 21.59], [-9.453, 9.182, 21.596], [-6.57, 8.465, 21.596], [-3.688, 7.745, 21.595], [-7.291, 11.345, 21.592], [-8.733, 6.302, 21.594], [-5.851, 5.585, 21.591], [-2.969, 4.862, 21.592], [-0.805, 7.025, 21.588], [0.403, 5.816, 22.742], [-1.036, 0.768, 22.743], [-1.757, 3.655, 22.742], [1.122, 2.933, 22.745], [-8.963, 10.857, 22.741], [-6.08, 10.138, 22.753], [-7.522, 5.098, 22.746], [-11.124, 8.695, 22.744], [-8.242, 7.975, 22.75], [-5.362, 7.26, 22.747], [-2.478, 6.538, 22.744], [-4.643, 4.379, 22.74], [1.624, 4.597, 24.974], [-8.461, 12.511, 24.982], [-0.554, 2.43, 24.98], [-10.624, 10.352, 24.983], [-7.742, 9.629, 24.997], [-4.863, 8.92, 25.008], [-1.986, 8.216, 24.989], [-9.9, 7.473, 24.997], [-7.017, 6.757, 25.006], [-4.155, 6.046, 24.988], [-1.274, 5.327, 24.976], [-3.434, 3.165, 24.97]]}}, {"contact_face": "(0001)", "contact_strains_percent": [0.6, -3.2], "area_angstrom2": 112.2, "formula": "Al45N60Te54Ti120Zn48", "electron_barrier_eV": 1.25, "hole_barrier_eV": 0.71, "interface_energy_J_per_m2": -0.33, "rough_electron_barriers_at_the_semiconductors_upper_and_lower_faces_from_the_field_in_its_middle_eV": [1.12, 1.37], "k_mesh": [4, 2, 1], "largest_force_eV_per_angstrom": 0.099, "relaxation_settled": true, "thickest_mixed_layer_angstrom": 0.0, "contact_atoms": 225, "contact_atoms_over_3.6_angstrom_from_the_semiconductors": 185, "structure_from_the_learned_potential": {"lattice_angstrom": [[-8.647, 0.0, 0.0], [-4.324, -12.971, 0.0], [2.777, -2.031, 51.407]], "species": ["Ti", "Ti", "Ti", "Ti", "Ti", "Ti", "Ti", "Ti", "Ti", "Ti", "Ti", "Ti", "Ti", "Ti", "Ti", "N", "N", "N", "N", "N", "N", "N", "N", "N", "N", "N", "N", "N", "N", "N", "Ti", "Ti", "Ti", "Ti", "Ti", "Ti", "Ti", "Ti", "Ti", "Ti", "Ti", "Ti", "Ti", "Ti", "Ti", "Te", "Te", "Te", "Te", "Zn", "Te", "Zn", "Zn", "Zn", "Zn", "Zn", "Zn", "Te", "Te", "Te", "Te", "Te", "Te", "Zn", "Zn", "Zn", "Zn", "Zn", "Zn", "Te", "Te", "Te", "Te", "Te", "Te", "Zn", "Zn", "Zn", "Zn", "Zn", "Zn", "Te", "Te", "Te", "Te", "Te", "Te", "Zn", "Zn", "Zn", "Zn", "Zn", "Zn", "Te", "Te", "Te", "Te", "Te", "Te", "Zn", "Zn", "Zn", "Zn", "Zn", "Zn", "Te", "Te", "Te", "Te", "Te", "Te", "Zn", "Zn", "Zn", "Zn", "Zn", "Zn", "Te", "Te", "Te", "Te", "Te", "Te", "Zn", "Zn", "Zn", "Zn", "Zn", "Zn", "Te", "Te", "Te", "Te", "Te", "Te", "Zn", "Zn", "Zn", "Zn", "Te", "Zn", "Te", "Te", "Te", "Te", "Te", "Te", "Ti", "Ti", "Ti", "Ti", "Ti", "Ti", "Ti", "Ti", "Ti", "Ti", "Ti", "Ti", "Ti", "Ti", "Ti", "N", "N", "N", "N", "N", "N", "N", "N", "N", "N", "N", "N", "N", "N", "N", "Ti", "Ti", "Ti", "Ti", "Ti", "Ti", "Ti", "Ti", "Ti", "Ti", "Ti", "Ti", "Ti", "Ti", "Ti", "Al", "Al", "Al", "Al", "Al", "Al", "Al", "Al", "Al", "Al", "Al", "Al", "Al", "Al", "Al", "Ti", "Ti", "Ti", "Ti", "Ti", "Ti", "Ti", "Ti", "Ti", "Ti", "Ti", "Ti", "Ti", "Ti", "Ti", "N", "N", "N", "N", "N", "N", "N", "N", "N", "N", "N", "N", "N", "N", "N", "Ti", "Ti", "Ti", "Ti", "Ti", "Ti", "Ti", "Ti", "Ti", "Ti", "Ti", "Ti", "Ti", "Ti", "Ti", "Al", "Al", "Al", "Al", "Al", "Al", "Al", "Al", "Al", "Al", "Al", "Al", "Al", "Al", "Al", "Ti", "Ti", "Ti", "Ti", "Ti", "Ti", "Ti", "Ti", "Ti", "Ti", "Ti", "Ti", "Ti", "Ti", "Ti", "N", "N", "N", "N", "N", "N", "N", "N", "N", "N", "N", "N", "N", "N", "N", "Ti", "Ti", "Ti", "Ti", "Ti", "Ti", "Ti", "Ti", "Ti", "Ti", "Ti", "Ti", "Ti", "Ti", "Ti", "Al", "Al", "Al", "Al", "Al", "Al", "Al", "Al", "Al", "Al", "Al", "Al", "Al", "Al", "Al"], "cartesian_positions_angstrom": [[-4.902, -9.737, -17.071], [-6.366, -7.14, -17.068], [-2.045, -4.525, -17.065], [-7.807, -4.558, -17.064], [-4.925, -4.563, -17.063], [-6.361, -1.937, -17.059], [-7.827, -9.749, -17.053], [-9.262, -7.146, -17.046], [-3.462, -7.15, -17.046], [-6.366, -12.338, -17.036], [-12.112, -12.342, -17.039], [-9.264, -1.937, -17.03], [-3.472, -1.941, -17.031], [-10.668, -9.736, -17.03], [-9.248, -12.334, -17.028], [-6.37, -3.716, -15.941], [-6.362, -8.882, -15.941], [-4.908, -11.442, -15.923], [-7.804, -6.273, -15.905], [-4.934, -6.29, -15.901], [-9.262, -3.649, -15.894], [-3.475, -3.655, -15.891], [-7.809, -11.455, -15.881], [-10.69, -6.251, -15.882], [-3.463, -8.854, -15.872], [-7.814, -1.088, -15.868], [-10.671, -11.481, -15.862], [-9.251, -8.856, -15.854], [-4.925, -1.085, -15.848], [-2.037, -1.067, -15.824], [-9.26, -5.359, -14.77], [-4.964, -2.861, -14.762], [-3.491, -5.364, -14.764], [-7.783, -2.845, -14.759], [-7.784, -8.026, -14.756], [-4.94, -8.016, -14.756], [-12.084, -10.577, -14.735], [-6.364, -10.582, -14.741], [-3.501, -0.186, -14.69], [-0.583, -0.137, -14.661], [-6.37, -0.231, -14.669], [-10.672, -7.974, -14.637], [-9.24, -10.594, -14.618], [-6.373, -5.452, -14.604], [-2.047, -2.781, -14.587], [-4.871, -11.097, -12.548], [-8.561, -6.682, -12.543], [-8.83, -1.79, -12.533], [-4.408, -6.637, -12.533], [-2.091, -4.682, -12.528], [-3.905, -1.818, -12.527], [-6.4, -3.473, -12.516], [-7.673, -9.812, -12.489], [-10.663, -9.746, -12.407], [-9.432, -12.022, -12.379], [-6.481, -6.519, -10.706], [-2.049, -2.029, -10.448], [-6.321, -0.059, -10.11], [-10.879, -8.528, -10.065], [-6.666, -8.924, -9.963], [-6.453, -4.112, -9.917], [-2.116, -4.488, -9.871], [-6.494, -12.632, -9.727], [-12.803, -12.845, -8.537], [-4.324, -8.778, -8.535], [-8.832, -8.708, -8.447], [-8.711, -12.946, -8.365], [-4.308, -4.341, -8.329], [-8.601, -4.29, -8.306], [-8.644, -6.509, -6.897], [-8.624, -2.075, -6.913], [-4.351, -6.566, -6.936], [-4.316, -2.17, -6.858], [-8.677, -10.793, -6.83], [-4.3, -10.802, -6.855], [-6.486, -10.809, -5.35], [-6.486, -6.486, -5.35], [-10.809, -10.809, -5.35], [-2.162, -6.486, -5.35], [-2.162, -2.162, -5.35], [-6.486, -2.162, -5.35], [-6.486, -8.647, -3.822], [-6.486, -4.324, -3.822], [-10.809, -8.647, -3.822], [-2.162, -4.324, -3.822], [-2.162, 0.0, -3.822], [-6.486, 0.0, -3.822], [-4.324, -12.971, -2.293], [-4.324, -8.647, -2.293], [-8.647, -12.971, -2.293], [-8.647, -8.647, -2.293], [-8.647, -4.324, -2.293], [-4.324, -4.324, -2.293], [-4.324, -10.809, -0.764], [-4.324, -6.486, -0.764], [-8.647, -10.809, -0.764], [-8.647, -6.486, -0.764], [-8.647, -2.162, -0.764], [-4.324, -2.162, -0.764], [-6.486, -2.162, 0.764], [-10.809, -10.809, 0.764], [-2.162, -2.162, 0.764], [-6.486, -10.809, 0.764], [-6.486, -6.486, 0.764], [-2.162, -6.486, 0.764], [-6.486, 0.0, 2.293], [-10.809, -8.647, 2.293], [-2.162, 0.0, 2.293], [-6.486, -8.647, 2.293], [-6.486, -4.324, 2.293], [-2.162, -4.324, 2.293], [-4.324, -4.324, 3.822], [-8.647, -12.971, 3.822], [-8.647, -4.324, 3.822], [-4.324, -12.971, 3.822], [-4.324, -8.647, 3.822], [-8.647, -8.647, 3.822], [-4.324, -2.162, 5.35], [-8.647, -10.809, 5.35], [-8.647, -2.162, 5.35], [-4.324, -10.809, 5.35], [-4.324, -6.486, 5.35], [-8.647, -6.486, 5.35], [-10.806, -6.517, 6.831], [-2.161, -2.016, 6.835], [-6.458, -6.651, 6.927], [-6.49, -1.985, 6.859], [-10.809, -10.828, 6.873], [-6.49, -10.909, 6.92], [-11.044, -8.613, 8.326], [-6.387, -4.323, 8.289], [-11.145, -12.918, 8.452], [-2.087, -4.262, 8.321], [-2.131, -0.029, 8.508], [-6.365, -8.798, 8.666], [-8.822, -12.853, 9.451], [-8.801, -8.764, 9.435], [-8.542, -4.57, 9.69], [-4.289, -3.898, 9.734], [-9.092, -10.807, 11.542], [-6.44, -9.19, 11.561], [-8.117, -6.642, 11.582], [-4.734, -1.662, 11.616], [-8.229, -2.886, 11.678], [-3.49, -8.98, 11.7], [-5.048, -12.183, 11.736], [-3.579, -5.458, 11.731], [-9.351, -12.615, 13.761], [-5.031, -10.03, 13.77], [-6.479, -2.262, 13.784], [-10.754, -10.037, 13.785], [-7.914, -4.788, 13.795], [-6.482, -7.433, 13.795], [-7.886, -10.019, 13.846], [-3.588, -7.375, 13.85], [-9.39, -7.411, 13.875], [-5.051, -4.815, 13.909], [-12.195, -12.617, 13.907], [-2.134, -4.803, 13.909], [-6.491, -12.644, 13.909], [-0.752, -2.2, 13.921], [-3.55, -2.232, 13.933], [-12.226, -10.886, 14.987], [-5.024, -8.303, 14.987], [-7.914, -8.286, 14.99], [-6.485, -5.702, 15.013], [-6.458, -10.898, 15.011], [-10.813, -8.308, 15.02], [-9.344, -5.709, 15.028], [-9.339, -10.901, 15.025], [-6.444, -0.528, 15.032], [-5.028, -3.099, 15.044], [-7.926, -3.09, 15.052], [-0.698, -0.487, 15.06], [-3.608, -0.529, 15.061], [-3.588, -5.672, 15.074], [-2.138, -3.111, 15.109], [-3.59, -9.177, 16.166], [-6.467, -9.164, 16.172], [-9.346, -9.172, 16.173], [-7.903, -6.581, 16.179], [-10.781, -11.757, 16.18], [-5.041, -6.582, 16.186], [-7.912, -11.761, 16.188], [-6.479, -3.981, 16.2], [-5.039, -1.388, 16.202], [-7.9, -1.382, 16.206], [-5.02, -11.747, 16.2], [-9.338, -3.993, 16.217], [-10.792, -6.576, 16.208], [-3.595, -3.98, 16.233], [-2.14, -1.374, 16.242], [-7.908, -10.038, 18.434], [-10.791, -10.041, 18.431], [-9.352, -12.626, 18.442], [-5.028, -10.035, 18.435], [-12.227, -12.626, 18.444], [-6.471, -2.259, 18.45], [-6.466, -12.621, 18.45], [-9.343, -2.258, 18.456], [-7.905, -4.861, 18.448], [-3.589, -2.254, 18.46], [-2.142, -4.862, 18.454], [-9.349, -7.455, 18.438], [-5.036, -4.861, 18.45], [-3.59, -7.455, 18.436], [-6.468, -7.455, 18.437], [-7.908, -11.762, 20.687], [-10.79, -11.763, 20.686], [-5.026, -1.386, 20.69], [-5.024, -11.762, 20.687], [-7.907, -1.386, 20.69], [-6.467, -3.982, 20.689], [-2.142, -1.386, 20.688], [-9.349, -3.983, 20.689], [-7.908, -6.578, 20.686], [-3.585, -3.983, 20.689], [-10.791, -6.579, 20.685], [-9.349, -9.171, 20.684], [-5.026, -6.578, 20.686], [-3.584, -9.171, 20.684], [-6.467, -9.171, 20.684], [-9.35, -10.891, 21.862], [-12.232, -10.891, 21.862], [-6.468, -0.513, 21.864], [-6.468, -10.891, 21.862], [-0.703, -0.513, 21.864], [-7.909, -3.109, 21.864], [-3.585, -0.514, 21.864], [-2.144, -3.109, 21.863], [-9.351, -5.705, 21.862], [-5.027, -3.109, 21.864], [-3.586, -5.705, 21.862], [-10.792, -8.299, 21.861], [-6.468, -5.705, 21.862], [-5.027, -8.299, 21.861], [-7.91, -8.299, 21.861], [-7.909, -10.019, 23.039], [-10.791, -10.019, 23.039], [-9.35, -12.613, 23.04], [-5.026, -10.019, 23.039], [-12.232, -12.613, 23.04], [-6.468, -2.237, 23.041], [-6.467, -12.613, 23.04], [-9.35, -2.237, 23.04], [-7.909, -4.833, 23.04], [-3.585, -2.237, 23.04], [-2.144, -4.833, 23.039], [-9.35, -7.427, 23.038], [-5.026, -4.833, 23.04], [-3.585, -7.427, 23.038], [-6.468, -7.427, 23.038], [-7.911, -11.736, 25.276], [-10.793, -11.736, 25.276], [-5.028, -1.36, 25.276], [-5.028, -11.736, 25.276], [-7.911, -1.36, 25.276], [-6.47, -3.954, 25.276], [-2.146, -1.36, 25.276], [-9.352, -3.955, 25.276], [-7.911, -6.549, 25.276], [-3.587, -3.955, 25.276], [-10.794, -6.549, 25.276], [-9.352, -9.143, 25.276], [-5.028, -6.549, 25.276], [-3.587, -9.143, 25.276], [-6.469, -9.142, 25.276], [-7.911, -10.021, 27.517], [-10.794, -10.021, 27.518], [-9.353, -12.616, 27.518], [-5.029, -10.021, 27.518], [-12.235, -12.615, 27.518], [-6.47, -2.238, 27.518], [-6.47, -12.616, 27.517], [-9.353, -2.238, 27.517], [-7.912, -4.832, 27.518], [-3.588, -2.238, 27.518], [-2.147, -4.832, 27.518], [-9.353, -7.426, 27.517], [-5.029, -4.832, 27.518], [-3.588, -7.426, 27.518], [-6.47, -7.426, 27.517], [-9.353, -10.892, 28.693], [-12.235, -10.892, 28.694], [-6.47, -0.515, 28.694], [-6.47, -10.892, 28.692], [-0.705, -0.515, 28.693], [-7.912, -3.108, 28.693], [-3.588, -0.515, 28.693], [-2.147, -3.108, 28.694], [-9.353, -5.702, 28.693], [-5.029, -3.108, 28.694], [-3.588, -5.702, 28.694], [-10.794, -8.297, 28.693], [-6.471, -5.702, 28.693], [-5.03, -8.297, 28.693], [-7.912, -8.296, 28.692], [-7.91, -11.766, 29.87], [-10.792, -11.766, 29.873], [-5.028, -1.388, 29.872], [-5.028, -11.766, 29.872], [-7.911, -1.388, 29.873], [-6.47, -3.98, 29.872], [-2.145, -1.388, 29.871], [-9.352, -3.98, 29.872], [-7.911, -6.575, 29.872], [-3.587, -3.982, 29.874], [-10.793, -6.575, 29.871], [-9.351, -9.171, 29.869], [-5.029, -6.575, 29.871], [-3.587, -9.171, 29.871], [-6.47, -9.171, 29.87], [-7.908, -10.051, 32.111], [-10.787, -10.042, 32.105], [-9.34, -12.645, 32.111], [-5.036, -10.047, 32.108], [-12.237, -12.645, 32.112], [-6.47, -2.26, 32.116], [-6.473, -12.646, 32.113], [-9.352, -2.26, 32.116], [-7.914, -4.844, 32.113], [-3.583, -2.261, 32.112], [-2.142, -4.851, 32.114], [-9.35, -7.453, 32.104], [-5.033, -4.849, 32.113], [-3.589, -7.451, 32.104], [-6.474, -7.453, 32.105]]}, "structure_relaxed_in_r2scan": {"lattice_angstrom": [[-8.647, 0.0, 0.0], [-4.324, -12.971, 0.0], [2.79, -2.027, 51.456]], "species": ["Ti", "Ti", "Ti", "Ti", "Ti", "Ti", "Ti", "Ti", "Ti", "Ti", "Ti", "Ti", "Ti", "Ti", "Ti", "N", "N", "N", "N", "N", "N", "N", "N", "N", "N", "N", "N", "N", "N", "N", "Ti", "Ti", "Ti", "Ti", "Ti", "Ti", "Ti", "Ti", "Ti", "Ti", "Ti", "Ti", "Ti", "Ti", "Ti", "Te", "Te", "Te", "Te", "Zn", "Te", "Zn", "Zn", "Zn", "Zn", "Zn", "Zn", "Te", "Te", "Te", "Te", "Te", "Te", "Zn", "Zn", "Zn", "Zn", "Zn", "Zn", "Te", "Te", "Te", "Te", "Te", "Te", "Zn", "Zn", "Zn", "Zn", "Zn", "Zn", "Te", "Te", "Te", "Te", "Te", "Te", "Zn", "Zn", "Zn", "Zn", "Zn", "Zn", "Te", "Te", "Te", "Te", "Te", "Te", "Zn", "Zn", "Zn", "Zn", "Zn", "Zn", "Te", "Te", "Te", "Te", "Te", "Te", "Zn", "Zn", "Zn", "Zn", "Zn", "Zn", "Te", "Te", "Te", "Te", "Te", "Te", "Zn", "Zn", "Zn", "Zn", "Zn", "Zn", "Te", "Te", "Te", "Te", "Te", "Te", "Zn", "Zn", "Zn", "Zn", "Te", "Zn", "Te", "Te", "Te", "Te", "Te", "Te", "Ti", "Ti", "Ti", "Ti", "Ti", "Ti", "Ti", "Ti", "Ti", "Ti", "Ti", "Ti", "Ti", "Ti", "Ti", "N", "N", "N", "N", "N", "N", "N", "N", "N", "N", "N", "N", "N", "N", "N", "Ti", "Ti", "Ti", "Ti", "Ti", "Ti", "Ti", "Ti", "Ti", "Ti", "Ti", "Ti", "Ti", "Ti", "Ti", "Al", "Al", "Al", "Al", "Al", "Al", "Al", "Al", "Al", "Al", "Al", "Al", "Al", "Al", "Al", "Ti", "Ti", "Ti", "Ti", "Ti", "Ti", "Ti", "Ti", "Ti", "Ti", "Ti", "Ti", "Ti", "Ti", "Ti", "N", "N", "N", "N", "N", "N", "N", "N", "N", "N", "N", "N", "N", "N", "N", "Ti", "Ti", "Ti", "Ti", "Ti", "Ti", "Ti", "Ti", "Ti", "Ti", "Ti", "Ti", "Ti", "Ti", "Ti", "Al", "Al", "Al", "Al", "Al", "Al", "Al", "Al", "Al", "Al", "Al", "Al", "Al", "Al", "Al", "Ti", "Ti", "Ti", "Ti", "Ti", "Ti", "Ti", "Ti", "Ti", "Ti", "Ti", "Ti", "Ti", "Ti", "Ti", "N", "N", "N", "N", "N", "N", "N", "N", "N", "N", "N", "N", "N", "N", "N", "Ti", "Ti", "Ti", "Ti", "Ti", "Ti", "Ti", "Ti", "Ti", "Ti", "Ti", "Ti", "Ti", "Ti", "Ti", "Al", "Al", "Al", "Al", "Al", "Al", "Al", "Al", "Al", "Al", "Al", "Al", "Al", "Al", "Al"], "cartesian_positions_angstrom": [[-4.915, -9.724, -17.08], [-6.377, -7.125, -17.088], [-2.054, -4.524, -17.068], [-7.821, -4.548, -17.088], [-4.934, -4.557, -17.088], [-6.372, -1.937, -17.088], [-7.836, -9.737, -17.053], [-9.274, -7.146, -17.06], [-3.481, -7.144, -17.066], [-6.376, -12.325, -17.051], [-12.131, -12.33, -17.068], [-9.27, -1.938, -17.04], [-3.478, -1.943, -17.044], [-10.688, -9.725, -17.029], [-9.254, -12.324, -17.038], [-6.378, -3.711, -15.951], [-6.375, -8.873, -15.929], [-4.919, -11.436, -15.918], [-7.816, -6.27, -15.91], [-4.943, -6.281, -15.905], [-9.259, -3.646, -15.881], [-3.493, -3.654, -15.884], [-7.825, -11.446, -15.874], [-10.703, -6.258, -15.881], [-3.484, -8.852, -15.859], [-7.817, -1.079, -15.884], [-10.68, -11.484, -15.872], [-9.266, -8.856, -15.838], [-4.934, -1.082, -15.868], [-2.054, -1.057, -15.825], [-9.261, -5.364, -14.778], [-4.983, -2.844, -14.781], [-3.498, -5.366, -14.771], [-7.77, -2.828, -14.771], [-7.801, -8.009, -14.77], [-4.953, -8.004, -14.754], [-12.084, -10.587, -14.742], [-6.376, -10.573, -14.754], [-3.531, -0.169, -14.689], [-0.589, -0.163, -14.703], [-6.371, -0.219, -14.671], [-10.716, -7.963, -14.626], [-9.26, -10.604, -14.611], [-6.379, -5.432, -14.648], [-2.056, -2.79, -14.63], [-4.905, -11.124, -12.569], [-8.529, -6.639, -12.551], [-8.806, -1.807, -12.537], [-4.282, -6.67, -12.535], [-2.091, -4.649, -12.538], [-3.908, -1.819, -12.538], [-6.399, -3.507, -12.544], [-7.643, -9.807, -12.49], [-10.691, -9.754, -12.403], [-9.431, -11.99, -12.355], [-6.428, -6.543, -10.698], [-2.029, -2.027, -10.451], [-6.317, -0.06, -10.106], [-10.87, -8.543, -10.052], [-6.656, -8.942, -9.957], [-6.435, -4.126, -9.926], [-2.106, -4.485, -9.868], [-6.48, -12.637, -9.717], [-12.792, -12.854, -8.522], [-4.31, -8.788, -8.526], [-8.822, -8.716, -8.443], [-8.709, -12.952, -8.366], [-4.301, -4.343, -8.325], [-8.583, -4.302, -8.309], [-8.643, -6.52, -6.893], [-8.62, -2.085, -6.906], [-4.348, -6.569, -6.929], [-4.315, -2.168, -6.852], [-8.676, -10.801, -6.821], [-4.298, -10.807, -6.844], [-6.486, -10.809, -5.35], [-6.486, -6.486, -5.35], [-10.809, -10.809, -5.35], [-2.162, -6.486, -5.35], [-2.162, -2.162, -5.35], [-6.486, -2.162, -5.35], [-6.486, -8.647, -3.822], [-6.486, -4.324, -3.822], [-10.809, -8.647, -3.822], [-2.162, -4.324, -3.822], [-2.162, 0.0, -3.822], [-6.486, 0.0, -3.822], [-4.324, -12.971, -2.293], [-4.324, -8.647, -2.293], [-8.647, -12.971, -2.293], [-8.647, -8.647, -2.293], [-8.647, -4.324, -2.293], [-4.324, -4.324, -2.293], [-4.324, -10.809, -0.764], [-4.324, -6.486, -0.764], [-8.647, -10.809, -0.764], [-8.647, -6.486, -0.764], [-8.647, -2.162, -0.764], [-4.324, -2.162, -0.764], [-6.486, -2.162, 0.764], [-10.809, -10.809, 0.764], [-2.162, -2.162, 0.764], [-6.486, -10.809, 0.764], [-6.486, -6.486, 0.764], [-2.162, -6.486, 0.764], [-6.486, 0.0, 2.293], [-10.809, -8.647, 2.293], [-2.162, 0.0, 2.293], [-6.486, -8.647, 2.293], [-6.486, -4.324, 2.293], [-2.162, -4.324, 2.293], [-4.324, -4.324, 3.822], [-8.647, -12.971, 3.822], [-8.647, -4.324, 3.822], [-4.324, -12.971, 3.822], [-4.324, -8.647, 3.822], [-8.647, -8.647, 3.822], [-4.324, -2.162, 5.35], [-8.647, -10.809, 5.35], [-8.647, -2.162, 5.35], [-4.324, -10.809, 5.35], [-4.324, -6.486, 5.35], [-8.647, -6.486, 5.35], [-10.804, -6.524, 6.832], [-2.163, -2.018, 6.832], [-6.462, -6.635, 6.912], [-6.488, -1.963, 6.851], [-10.806, -10.836, 6.866], [-6.493, -10.902, 6.911], [-11.055, -8.625, 8.326], [-6.408, -4.308, 8.27], [-11.161, -12.912, 8.455], [-2.104, -4.266, 8.32], [-2.12, -0.026, 8.494], [-6.348, -8.779, 8.644], [-8.82, -12.866, 9.408], [-8.789, -8.811, 9.37], [-8.554, -4.587, 9.69], [-4.311, -3.966, 9.737], [-9.079, -10.805, 11.534], [-6.441, -9.207, 11.585], [-8.075, -6.639, 11.575], [-4.773, -1.642, 11.603], [-8.261, -2.934, 11.68], [-3.478, -8.981, 11.698], [-5.029, -12.158, 11.715], [-3.59, -5.52, 11.708], [-9.349, -12.606, 13.77], [-5.022, -10.025, 13.795], [-6.482, -2.248, 13.793], [-10.764, -10.05, 13.797], [-7.883, -4.822, 13.814], [-6.483, -7.404, 13.803], [-7.896, -10.022, 13.847], [-3.586, -7.386, 13.859], [-9.375, -7.415, 13.863], [-5.031, -4.821, 13.899], [-12.207, -12.601, 13.91], [-2.146, -4.806, 13.882], [-6.478, -12.622, 13.884], [-0.727, -2.181, 13.906], [-3.553, -2.228, 13.9], [-12.22, -10.888, 14.994], [-5.026, -8.285, 14.976], [-7.906, -8.281, 14.977], [-6.473, -5.702, 15.017], [-6.467, -10.897, 15.001], [-10.8, -8.306, 15.005], [-9.338, -5.704, 15.0], [-9.33, -10.897, 15.009], [-6.446, -0.532, 15.009], [-5.024, -3.096, 15.013], [-7.918, -3.091, 15.027], [-0.694, -0.471, 15.056], [-3.607, -0.519, 15.026], [-3.586, -5.667, 15.055], [-2.13, -3.111, 15.057], [-3.586, -9.163, 16.155], [-6.463, -9.16, 16.165], [-9.344, -9.167, 16.18], [-7.908, -6.573, 16.173], [-10.769, -11.752, 16.178], [-5.028, -6.579, 16.19], [-7.91, -11.766, 16.192], [-6.475, -3.977, 16.189], [-5.033, -1.38, 16.171], [-7.899, -1.385, 16.211], [-5.025, -11.737, 16.2], [-9.341, -3.987, 16.204], [-10.791, -6.565, 16.204], [-3.584, -3.966, 16.228], [-2.136, -1.377, 16.222], [-7.907, -10.062, 18.429], [-10.79, -10.056, 18.429], [-9.35, -12.655, 18.438], [-5.028, -10.047, 18.434], [-12.227, -12.648, 18.439], [-6.465, -2.283, 18.445], [-6.463, -12.642, 18.448], [-9.346, -2.29, 18.45], [-7.906, -4.88, 18.444], [-3.588, -2.27, 18.453], [-2.142, -4.878, 18.448], [-9.346, -7.469, 18.437], [-5.031, -4.881, 18.444], [-3.586, -7.473, 18.436], [-6.468, -7.472, 18.435], [-7.911, -11.756, 20.684], [-10.792, -11.757, 20.685], [-5.027, -1.38, 20.687], [-5.026, -11.758, 20.682], [-7.908, -1.379, 20.682], [-6.468, -3.974, 20.688], [-2.144, -1.379, 20.688], [-9.35, -3.975, 20.688], [-7.91, -6.572, 20.684], [-3.586, -3.976, 20.684], [-10.792, -6.572, 20.684], [-9.351, -9.165, 20.682], [-5.028, -6.57, 20.683], [-3.586, -9.163, 20.682], [-6.468, -9.163, 20.685], [-9.351, -10.889, 21.863], [-12.234, -10.888, 21.863], [-6.469, -0.511, 21.864], [-6.468, -10.889, 21.862], [-0.704, -0.51, 21.863], [-7.91, -3.105, 21.863], [-3.586, -0.511, 21.864], [-2.146, -3.106, 21.865], [-9.352, -5.702, 21.864], [-5.028, -3.106, 21.864], [-3.586, -5.701, 21.862], [-10.793, -8.295, 21.862], [-6.469, -5.702, 21.863], [-5.028, -8.295, 21.861], [-7.911, -8.296, 21.863], [-7.911, -10.02, 23.042], [-10.793, -10.02, 23.042], [-9.351, -12.614, 23.043], [-5.028, -10.019, 23.041], [-12.235, -12.614, 23.041], [-6.47, -2.238, 23.043], [-6.47, -12.614, 23.041], [-9.351, -2.237, 23.043], [-7.911, -4.832, 23.043], [-3.588, -2.238, 23.044], [-2.146, -4.832, 23.041], [-9.352, -7.428, 23.041], [-5.029, -4.832, 23.043], [-3.588, -7.427, 23.041], [-6.47, -7.427, 23.042], [-7.91, -11.716, 25.287], [-10.794, -11.717, 25.288], [-5.03, -1.34, 25.288], [-5.028, -11.716, 25.287], [-7.911, -1.339, 25.288], [-6.469, -3.933, 25.287], [-2.145, -1.339, 25.286], [-9.352, -3.933, 25.287], [-7.911, -6.528, 25.286], [-3.587, -3.934, 25.287], [-10.794, -6.528, 25.286], [-9.352, -9.124, 25.288], [-5.028, -6.529, 25.287], [-3.587, -9.122, 25.288], [-6.47, -9.122, 25.287], [-7.911, -10.022, 27.534], [-10.794, -10.022, 27.535], [-9.353, -12.615, 27.534], [-5.03, -10.021, 27.534], [-12.235, -12.615, 27.535], [-6.47, -2.237, 27.535], [-6.469, -12.615, 27.531], [-9.353, -2.237, 27.533], [-7.912, -4.831, 27.533], [-3.587, -2.238, 27.535], [-2.147, -4.832, 27.533], [-9.353, -7.426, 27.532], [-5.028, -4.833, 27.533], [-3.588, -7.426, 27.535], [-6.471, -7.426, 27.532], [-9.353, -10.891, 28.712], [-12.234, -10.89, 28.714], [-6.47, -0.512, 28.713], [-6.469, -10.891, 28.712], [-0.704, -0.512, 28.712], [-7.911, -3.105, 28.713], [-3.587, -0.514, 28.712], [-2.146, -3.107, 28.712], [-9.352, -5.699, 28.71], [-5.027, -3.106, 28.712], [-3.587, -5.7, 28.714], [-10.794, -8.296, 28.711], [-6.47, -5.7, 28.711], [-5.028, -8.295, 28.712], [-7.91, -8.295, 28.711], [-7.909, -11.759, 29.888], [-10.792, -11.76, 29.897], [-5.028, -1.38, 29.893], [-5.029, -11.759, 29.894], [-7.911, -1.379, 29.893], [-6.469, -3.973, 29.89], [-2.144, -1.382, 29.89], [-9.351, -3.973, 29.891], [-7.91, -6.568, 29.886], [-3.586, -3.974, 29.892], [-10.791, -6.569, 29.89], [-9.351, -9.165, 29.888], [-5.03, -6.568, 29.89], [-3.587, -9.164, 29.89], [-6.468, -9.166, 29.89], [-7.908, -10.08, 32.14], [-10.787, -10.056, 32.134], [-9.34, -12.658, 32.143], [-5.037, -10.062, 32.138], [-12.235, -12.661, 32.145], [-6.468, -2.279, 32.144], [-6.475, -12.663, 32.146], [-9.349, -2.279, 32.146], [-7.909, -4.864, 32.142], [-3.581, -2.275, 32.137], [-2.137, -4.875, 32.14], [-9.347, -7.474, 32.134], [-5.035, -4.87, 32.141], [-3.588, -7.461, 32.128], [-6.474, -7.474, 32.136]]}}, {"contact_face": "(0001)", "contact_strains_percent": [6.5, -2.0], "area_angstrom2": 112.2, "formula": "Al42N56Te55Ti112Zn47", "electron_barrier_eV": 1.35, "hole_barrier_eV": 0.61, "interface_energy_J_per_m2": -0.36, "rough_electron_barriers_at_the_semiconductors_upper_and_lower_faces_from_the_field_in_its_middle_eV": [1.13, 1.57], "k_mesh": [4, 2, 1], "largest_force_eV_per_angstrom": 0.046, "relaxation_settled": true, "thickest_mixed_layer_angstrom": 0.0, "contact_atoms": 210, "contact_atoms_over_3.6_angstrom_from_the_semiconductors": 170, "structure_from_the_learned_potential": {"lattice_angstrom": [[4.324, 4.324, 0.0], [-12.971, 12.971, 0.0], [5.774, -4.207, 50.885]], "species": ["Ti", "Ti", "Ti", "Ti", "Ti", "Ti", "Ti", "Ti", "Ti", "Ti", "Ti", "Ti", "Ti", "Ti", "N", "N", "N", "N", "N", "N", "N", "N", "N", "N", "N", "N", "N", "N", "Ti", "Ti", "Ti", "Ti", "Ti", "Ti", "Ti", "Ti", "Ti", "Ti", "Ti", "Ti", "Ti", "Ti", "Te", "Te", "Te", "Zn", "Te", "Te", "Te", "Zn", "Zn", "Zn", "Zn", "Zn", "Te", "Te", "Te", "Te", "Te", "Te", "Zn", "Zn", "Zn", "Zn", "Zn", "Zn", "Te", "Te", "Te", "Te", "Te", "Te", "Zn", "Zn", "Zn", "Zn", "Zn", "Zn", "Te", "Te", "Te", "Te", "Te", "Te", "Zn", "Zn", "Zn", "Zn", "Zn", "Zn", "Te", "Te", "Te", "Te", "Te", "Te", "Zn", "Zn", "Zn", "Zn", "Zn", "Zn", "Te", "Te", "Te", "Te", "Te", "Te", "Zn", "Zn", "Zn", "Zn", "Zn", "Zn", "Te", "Te", "Te", "Te", "Te", "Te", "Zn", "Zn", "Zn", "Zn", "Zn", "Zn", "Te", "Te", "Te", "Te", "Te", "Te", "Zn", "Zn", "Zn", "Zn", "Zn", "Te", "Te", "Te", "Te", "Te", "Te", "Te", "Ti", "Ti", "Ti", "Ti", "Ti", "Ti", "Ti", "Ti", "Ti", "Ti", "Ti", "Ti", "Ti", "Ti", "N", "N", "N", "N", "N", "N", "N", "N", "N", "N", "N", "N", "N", "N", "Ti", "Ti", "Ti", "Ti", "Ti", "Ti", "Ti", "Ti", "Ti", "Ti", "Ti", "Ti", "Ti", "Ti", "Al", "Al", "Al", "Al", "Al", "Al", "Al", "Al", "Al", "Al", "Al", "Al", "Al", "Al", "Ti", "Ti", "Ti", "Ti", "Ti", "Ti", "Ti", "Ti", "Ti", "Ti", "Ti", "Ti", "Ti", "Ti", "N", "N", "N", "N", "N", "N", "N", "N", "N", "N", "N", "N", "N", "N", "Ti", "Ti", "Ti", "Ti", "Ti", "Ti", "Ti", "Ti", "Ti", "Ti", "Ti", "Ti", "Ti", "Ti", "Al", "Al", "Al", "Al", "Al", "Al", "Al", "Al", "Al", "Al", "Al", "Al", "Al", "Al", "Ti", "Ti", "Ti", "Ti", "Ti", "Ti", "Ti", "Ti", "Ti", "Ti", "Ti", "Ti", "Ti", "Ti", "N", "N", "N", "N", "N", "N", "N", "N", "N", "N", "N", "N", "N", "N", "Ti", "Ti", "Ti", "Ti", "Ti", "Ti", "Ti", "Ti", "Ti", "Ti", "Ti", "Ti", "Ti", "Ti", "Al", "Al", "Al", "Al", "Al", "Al", "Al", "Al", "Al", "Al", "Al", "Al", "Al", "Al"], "cartesian_positions_angstrom": [[3.474, 3.726, -17.161], [-11.01, 11.451, -17.146], [1.316, 1.57, -17.152], [-8.856, 13.611, -17.133], [0.677, 4.631, -17.127], [-1.47, 2.479, -17.125], [-6.096, 12.704, -17.093], [-5.466, 9.602, -17.073], [-8.254, 10.545, -17.085], [-3.295, 11.768, -17.063], [0.061, 7.722, -17.058], [-2.105, 5.544, -17.055], [-2.69, 8.65, -17.024], [-4.858, 6.481, -17.01], [-12.158, 12.812, -16.085], [2.363, 5.019, -16.052], [-9.999, 14.966, -16.04], [0.196, 2.876, -16.023], [-3.82, 10.04, -15.972], [-7.234, 14.051, -15.988], [-9.381, 11.886, -15.971], [-8.756, 8.822, -15.954], [-6.624, 10.969, -15.948], [-0.434, 5.952, -15.942], [-2.59, 3.781, -15.934], [-5.973, 7.843, -15.91], [-3.236, 6.881, -15.887], [-1.054, 9.043, -15.862], [-8.336, 15.444, -14.937], [-10.519, 13.225, -14.928], [1.264, 6.313, -14.902], [-4.983, 11.432, -14.882], [-7.105, 9.244, -14.857], [-9.919, 10.137, -14.829], [-0.923, 4.193, -14.83], [1.842, 3.296, -14.839], [-0.321, 1.103, -14.836], [-1.58, 7.219, -14.783], [-4.34, 8.338, -14.762], [-2.185, 10.423, -14.75], [-7.754, 12.334, -14.762], [-3.719, 5.054, -14.703], [-9.042, 14.085, -12.748], [-8.226, 10.417, -12.688], [-4.653, 6.664, -12.658], [-11.622, 12.227, -12.701], [-4.086, 10.306, -12.651], [0.13, 7.261, -12.648], [0.119, 2.778, -12.665], [2.398, 4.946, -12.65], [-6.096, 12.655, -12.562], [-2.069, 5.264, -12.447], [1.951, 2.153, -10.623], [-2.18, 10.771, -10.518], [-11.001, 12.656, -10.038], [-6.411, 13.102, -10.0], [-2.14, 4.296, -9.978], [2.224, 4.585, -9.966], [-6.449, 8.855, -9.839], [-2.172, 8.369, -9.828], [-8.59, 12.836, -8.597], [-4.295, 4.37, -8.454], [-0.069, 4.46, -8.461], [-8.637, 8.637, -8.422], [-4.311, 8.638, -8.314], [4.308, 4.302, -8.309], [-8.665, 10.82, -6.884], [-8.687, 15.036, -6.934], [-4.323, 6.459, -6.829], [-4.325, 10.833, -6.84], [0.022, 2.218, -6.915], [0.03, 6.528, -6.858], [-2.162, 10.809, -5.35], [-6.486, 10.809, -5.35], [2.162, 6.486, -5.35], [-2.162, 6.486, -5.35], [-6.486, 15.133, -5.35], [2.162, 2.162, -5.35], [-6.486, 8.647, -3.822], [-6.486, 12.971, -3.822], [-2.162, 4.324, -3.822], [-2.162, 8.647, -3.822], [-10.809, 12.971, -3.822], [2.162, 4.324, -3.822], [0.0, 8.647, -2.293], [-4.324, 8.647, -2.293], [4.324, 4.324, -2.293], [0.0, 4.324, -2.293], [-4.324, 12.971, -2.293], [-8.647, 12.971, -2.293], [-4.324, 6.486, -0.764], [-4.324, 10.809, -0.764], [0.0, 2.162, -0.764], [0.0, 6.486, -0.764], [-8.647, 10.809, -0.764], [-8.647, 15.133, -0.764], [2.162, 6.486, 0.764], [-2.162, 6.486, 0.764], [-6.486, 15.133, 0.764], [2.162, 2.162, 0.764], [-2.162, 10.809, 0.764], [-6.486, 10.809, 0.764], [-2.162, 4.324, 2.293], [-2.162, 8.647, 2.293], [-10.809, 12.971, 2.293], [2.162, 4.324, 2.293], [-6.486, 8.647, 2.293], [-6.486, 12.971, 2.293], [4.324, 4.324, 3.822], [0.0, 4.324, 3.822], [-4.324, 12.971, 3.822], [-8.647, 12.971, 3.822], [0.0, 8.647, 3.822], [-4.324, 8.647, 3.822], [0.0, 2.162, 5.35], [0.0, 6.486, 5.35], [-8.647, 10.809, 5.35], [-8.647, 15.133, 5.35], [-4.324, 6.486, 5.35], [-4.324, 10.809, 5.35], [-6.481, 15.292, 6.862], [2.173, 2.071, 6.853], [-2.171, 10.718, 6.854], [-6.488, 10.854, 6.786], [2.138, 6.405, 6.912], [-2.172, 6.512, 6.974], [2.489, 4.218, 8.316], [-6.538, 8.693, 8.291], [-6.414, 13.018, 8.301], [-2.023, 8.69, 8.494], [-10.938, 12.991, 8.508], [-2.263, 4.258, 8.687], [0.196, 3.892, 9.253], [-8.649, 13.042, 9.593], [-4.31, 8.785, 9.608], [-8.635, 8.758, 9.817], [-2.944, 4.39, 11.43], [-4.423, 10.894, 11.425], [-8.593, 10.964, 11.442], [-8.029, 14.879, 11.514], [-5.081, 7.034, 11.537], [-1.169, 6.854, 11.555], [1.01, 2.29, 11.576], [2.058, 5.664, 11.586], [-10.365, 10.807, 13.599], [-2.588, 11.123, 13.613], [0.82, 7.142, 13.637], [-4.717, 8.984, 13.624], [-8.13, 13.003, 13.621], [-10.911, 13.964, 13.694], [1.432, 4.077, 13.711], [-1.354, 5.016, 13.716], [-0.734, 1.926, 13.723], [-5.356, 12.081, 13.7], [-4.07, 5.866, 13.724], [-7.495, 9.906, 13.711], [-8.767, 16.137, 13.745], [-1.949, 8.083, 13.765], [-9.785, 12.573, 14.769], [-9.166, 9.506, 14.775], [-7.012, 11.654, 14.782], [-6.372, 8.552, 14.789], [0.414, 0.578, 14.816], [-3.611, 7.645, 14.818], [2.561, 2.725, 14.824], [-1.427, 9.83, 14.818], [-0.213, 3.661, 14.845], [-4.232, 10.742, 14.821], [-7.648, 14.764, 14.825], [-0.823, 6.745, 14.88], [-2.974, 4.546, 14.884], [1.946, 5.829, 14.887], [-8.671, 11.246, 15.9], [-6.503, 13.41, 15.908], [-11.425, 12.185, 15.927], [-8.034, 8.158, 15.924], [-9.28, 14.332, 15.931], [-5.265, 7.24, 15.934], [-5.878, 10.319, 15.929], [-3.104, 9.411, 15.942], [0.922, 2.303, 15.959], [-1.859, 3.235, 15.978], [3.087, 4.47, 15.97], [0.299, 5.398, 15.984], [-0.313, 8.481, 15.979], [-2.482, 6.323, 15.987], [0.799, 7.127, 18.19], [-1.363, 4.964, 18.192], [-4.149, 5.899, 18.182], [-2.603, 11.142, 18.164], [-1.99, 8.061, 18.183], [-4.764, 8.977, 18.163], [-7.544, 9.9, 18.155], [-10.317, 10.826, 18.152], [-5.38, 12.067, 18.155], [-8.157, 12.982, 18.152], [-10.932, 13.906, 18.168], [-0.737, 1.871, 18.185], [-8.766, 16.073, 18.169], [1.423, 4.032, 18.182], [-0.316, 8.478, 20.392], [-2.478, 6.316, 20.39], [-5.26, 7.243, 20.39], [-8.04, 8.167, 20.382], [-3.098, 9.405, 20.388], [-5.877, 10.329, 20.38], [-8.656, 11.253, 20.382], [-11.432, 12.177, 20.384], [-6.494, 13.415, 20.38], [-9.27, 14.339, 20.382], [0.923, 2.295, 20.39], [-1.858, 3.224, 20.393], [3.085, 4.457, 20.387], [0.304, 5.386, 20.392], [-2.988, 4.568, 21.525], [-0.826, 6.73, 21.525], [-3.608, 7.658, 21.523], [-6.389, 8.585, 21.519], [-1.446, 9.82, 21.523], [-4.227, 10.746, 21.518], [-7.006, 11.67, 21.515], [-9.783, 12.594, 21.518], [-9.168, 9.508, 21.516], [-7.621, 14.756, 21.517], [2.573, 2.71, 21.521], [-0.206, 3.638, 21.524], [0.411, 0.549, 21.521], [1.956, 5.8, 21.524], [0.828, 7.142, 22.659], [-1.333, 4.98, 22.659], [-4.115, 5.909, 22.658], [-2.574, 11.16, 22.655], [-1.954, 8.071, 22.658], [-4.735, 8.999, 22.655], [-7.515, 9.924, 22.652], [-10.293, 10.848, 22.653], [-5.353, 12.086, 22.652], [-8.13, 13.01, 22.653], [-10.907, 13.934, 22.656], [-0.715, 1.89, 22.658], [-8.746, 16.096, 22.655], [1.448, 4.052, 22.658], [-0.284, 8.498, 24.869], [-2.445, 6.337, 24.869], [-5.229, 7.267, 24.866], [-8.013, 8.196, 24.865], [-3.067, 9.429, 24.866], [-5.851, 10.357, 24.865], [-8.632, 11.284, 24.867], [-11.41, 12.208, 24.871], [-6.47, 13.446, 24.867], [-9.248, 14.371, 24.871], [0.948, 2.324, 24.873], [-1.828, 3.248, 24.873], [3.109, 4.485, 24.873], [0.334, 5.41, 24.873], [0.829, 7.14, 27.086], [-1.332, 4.978, 27.086], [-4.113, 5.904, 27.076], [-2.573, 11.158, 27.073], [-1.951, 8.067, 27.076], [-4.735, 8.995, 27.073], [-7.521, 9.924, 27.076], [-10.303, 10.852, 27.082], [-5.359, 12.087, 27.076], [-8.141, 13.014, 27.082], [-10.919, 13.939, 27.088], [-0.721, 1.892, 27.091], [-8.757, 16.101, 27.089], [1.441, 4.054, 27.092], [-2.986, 4.566, 28.219], [-0.824, 6.728, 28.219], [-3.605, 7.655, 28.208], [-6.389, 8.583, 28.208], [-1.443, 9.818, 28.208], [-4.227, 10.746, 28.207], [-7.013, 11.674, 28.212], [-9.794, 12.601, 28.221], [-9.175, 9.511, 28.213], [-7.632, 14.762, 28.221], [2.563, 2.716, 28.228], [-0.21, 3.641, 28.229], [0.401, 0.555, 28.228], [1.952, 5.803, 28.23], [-0.315, 8.476, 29.348], [-2.476, 6.315, 29.346], [-5.257, 7.24, 29.34], [-8.043, 8.169, 29.339], [-3.095, 9.402, 29.338], [-5.881, 10.331, 29.337], [-8.668, 11.259, 29.348], [-11.447, 12.185, 29.359], [-6.506, 13.421, 29.348], [-9.285, 14.347, 29.359], [0.912, 2.299, 29.366], [-1.861, 3.226, 29.363], [3.074, 4.461, 29.367], [0.302, 5.388, 29.366], [0.806, 7.13, 31.58], [-1.355, 4.969, 31.58], [-4.132, 5.883, 31.555], [-2.588, 11.124, 31.535], [-1.97, 8.051, 31.559], [-4.75, 8.973, 31.536], [-7.552, 9.911, 31.536], [-10.344, 10.836, 31.564], [-5.394, 12.066, 31.536], [-8.186, 12.994, 31.564], [-10.954, 13.914, 31.6], [-0.741, 1.859, 31.603], [-8.79, 16.075, 31.597], [1.421, 4.02, 31.605]]}, "structure_relaxed_in_r2scan": {"lattice_angstrom": [[4.324, 4.324, 0.0], [-12.971, 12.971, 0.0], [5.804, -4.209, 50.949]], "species": ["Ti", "Ti", "Ti", "Ti", "Ti", "Ti", "Ti", "Ti", "Ti", "Ti", "Ti", "Ti", "Ti", "Ti", "N", "N", "N", "N", "N", "N", "N", "N", "N", "N", "N", "N", "N", "N", "Ti", "Ti", "Ti", "Ti", "Ti", "Ti", "Ti", "Ti", "Ti", "Ti", "Ti", "Ti", "Ti", "Ti", "Te", "Te", "Te", "Zn", "Te", "Te", "Te", "Zn", "Zn", "Zn", "Zn", "Zn", "Te", "Te", "Te", "Te", "Te", "Te", "Zn", "Zn", "Zn", "Zn", "Zn", "Zn", "Te", "Te", "Te", "Te", "Te", "Te", "Zn", "Zn", "Zn", "Zn", "Zn", "Zn", "Te", "Te", "Te", "Te", "Te", "Te", "Zn", "Zn", "Zn", "Zn", "Zn", "Zn", "Te", "Te", "Te", "Te", "Te", "Te", "Zn", "Zn", "Zn", "Zn", "Zn", "Zn", "Te", "Te", "Te", "Te", "Te", "Te", "Zn", "Zn", "Zn", "Zn", "Zn", "Zn", "Te", "Te", "Te", "Te", "Te", "Te", "Zn", "Zn", "Zn", "Zn", "Zn", "Zn", "Te", "Te", "Te", "Te", "Te", "Te", "Zn", "Zn", "Zn", "Zn", "Zn", "Te", "Te", "Te", "Te", "Te", "Te", "Te", "Ti", "Ti", "Ti", "Ti", "Ti", "Ti", "Ti", "Ti", "Ti", "Ti", "Ti", "Ti", "Ti", "Ti", "N", "N", "N", "N", "N", "N", "N", "N", "N", "N", "N", "N", "N", "N", "Ti", "Ti", "Ti", "Ti", "Ti", "Ti", "Ti", "Ti", "Ti", "Ti", "Ti", "Ti", "Ti", "Ti", "Al", "Al", "Al", "Al", "Al", "Al", "Al", "Al", "Al", "Al", "Al", "Al", "Al", "Al", "Ti", "Ti", "Ti", "Ti", "Ti", "Ti", "Ti", "Ti", "Ti", "Ti", "Ti", "Ti", "Ti", "Ti", "N", "N", "N", "N", "N", "N", "N", "N", "N", "N", "N", "N", "N", "N", "Ti", "Ti", "Ti", "Ti", "Ti", "Ti", "Ti", "Ti", "Ti", "Ti", "Ti", "Ti", "Ti", "Ti", "Al", "Al", "Al", "Al", "Al", "Al", "Al", "Al", "Al", "Al", "Al", "Al", "Al", "Al", "Ti", "Ti", "Ti", "Ti", "Ti", "Ti", "Ti", "Ti", "Ti", "Ti", "Ti", "Ti", "Ti", "Ti", "N", "N", "N", "N", "N", "N", "N", "N", "N", "N", "N", "N", "N", "N", "Ti", "Ti", "Ti", "Ti", "Ti", "Ti", "Ti", "Ti", "Ti", "Ti", "Ti", "Ti", "Ti", "Ti", "Al", "Al", "Al", "Al", "Al", "Al", "Al", "Al", "Al", "Al", "Al", "Al", "Al", "Al"], "cartesian_positions_angstrom": [[3.461, 3.734, -17.16], [-11.027, 11.467, -17.14], [1.312, 1.581, -17.168], [-8.865, 13.627, -17.13], [0.659, 4.646, -17.151], [-1.477, 2.492, -17.157], [-6.105, 12.704, -17.103], [-5.485, 9.598, -17.094], [-8.271, 10.549, -17.095], [-3.309, 11.784, -17.092], [0.047, 7.726, -17.079], [-2.126, 5.557, -17.082], [-2.71, 8.662, -17.063], [-4.874, 6.488, -17.043], [-12.174, 12.837, -16.058], [2.344, 5.051, -16.065], [-10.018, 14.982, -16.01], [0.176, 2.887, -16.026], [-3.84, 10.042, -15.983], [-7.25, 14.07, -15.965], [-9.396, 11.904, -15.951], [-8.769, 8.836, -15.943], [-6.628, 10.964, -15.958], [-0.46, 5.971, -15.943], [-2.605, 3.782, -15.944], [-5.993, 7.832, -15.911], [-3.252, 6.884, -15.911], [-1.081, 9.042, -15.881], [-8.357, 15.475, -14.919], [-10.535, 13.249, -14.927], [1.253, 6.335, -14.901], [-4.981, 11.439, -14.887], [-7.112, 9.264, -14.838], [-9.928, 10.168, -14.829], [-0.942, 4.218, -14.855], [1.804, 3.344, -14.867], [-0.35, 1.13, -14.875], [-1.605, 7.242, -14.789], [-4.344, 8.314, -14.809], [-2.198, 10.416, -14.811], [-7.748, 12.344, -14.792], [-3.741, 5.057, -14.73], [-8.995, 14.064, -12.749], [-8.245, 10.427, -12.678], [-4.662, 6.647, -12.691], [-11.448, 12.116, -12.691], [-4.108, 10.25, -12.704], [0.077, 7.24, -12.65], [0.136, 2.751, -12.694], [2.398, 4.912, -12.681], [-6.132, 12.664, -12.584], [-2.088, 5.183, -12.486], [1.962, 2.14, -10.577], [-2.148, 10.778, -10.459], [-10.966, 12.642, -10.021], [-6.391, 13.08, -10.0], [-2.148, 4.299, -9.987], [2.227, 4.582, -9.985], [-6.445, 8.869, -9.828], [-2.185, 8.369, -9.817], [-8.565, 12.836, -8.575], [-4.304, 4.366, -8.441], [-0.071, 4.455, -8.465], [-8.624, 8.628, -8.404], [-4.313, 8.639, -8.294], [4.307, 4.294, -8.311], [-8.661, 10.81, -6.874], [-8.682, 15.034, -6.926], [-4.324, 6.459, -6.821], [-4.322, 10.83, -6.828], [0.023, 2.215, -6.918], [0.029, 6.525, -6.857], [-2.162, 10.809, -5.35], [-6.486, 10.809, -5.35], [2.162, 6.486, -5.35], [-2.162, 6.486, -5.35], [-6.486, 15.133, -5.35], [2.162, 2.162, -5.35], [-6.486, 8.647, -3.822], [-6.486, 12.971, -3.822], [-2.162, 4.324, -3.822], [-2.162, 8.647, -3.822], [-10.809, 12.971, -3.822], [2.162, 4.324, -3.822], [0.0, 8.647, -2.293], [-4.324, 8.647, -2.293], [4.324, 4.324, -2.293], [0.0, 4.324, -2.293], [-4.324, 12.971, -2.293], [-8.647, 12.971, -2.293], [-4.324, 6.486, -0.764], [-4.324, 10.809, -0.764], [0.0, 2.162, -0.764], [0.0, 6.486, -0.764], [-8.647, 10.809, -0.764], [-8.647, 15.133, -0.764], [2.162, 6.486, 0.764], [-2.162, 6.486, 0.764], [-6.486, 15.133, 0.764], [2.162, 2.162, 0.764], [-2.162, 10.809, 0.764], [-6.486, 10.809, 0.764], [-2.162, 4.324, 2.293], [-2.162, 8.647, 2.293], [-10.809, 12.971, 2.293], [2.162, 4.324, 2.293], [-6.486, 8.647, 2.293], [-6.486, 12.971, 2.293], [4.324, 4.324, 3.822], [0.0, 4.324, 3.822], [-4.324, 12.971, 3.822], [-8.647, 12.971, 3.822], [0.0, 8.647, 3.822], [-4.324, 8.647, 3.822], [0.0, 2.162, 5.35], [0.0, 6.486, 5.35], [-8.647, 10.809, 5.35], [-8.647, 15.133, 5.35], [-4.324, 6.486, 5.35], [-4.324, 10.809, 5.35], [-6.483, 15.296, 6.858], [2.174, 2.067, 6.851], [-2.175, 10.703, 6.845], [-6.491, 10.845, 6.798], [2.135, 6.393, 6.893], [-2.176, 6.519, 6.96], [2.468, 4.223, 8.314], [-6.57, 8.673, 8.293], [-6.438, 13.016, 8.302], [-2.041, 8.683, 8.482], [-10.977, 12.986, 8.501], [-2.308, 4.258, 8.656], [0.148, 3.916, 9.197], [-8.677, 12.977, 9.576], [-4.335, 8.784, 9.595], [-8.667, 8.718, 9.857], [-3.024, 4.449, 11.413], [-4.483, 10.834, 11.447], [-8.638, 10.922, 11.413], [-8.241, 14.798, 11.555], [-5.078, 6.985, 11.503], [-1.147, 6.829, 11.537], [0.968, 2.332, 11.533], [2.081, 5.731, 11.577], [-10.354, 10.845, 13.622], [-2.576, 11.14, 13.612], [0.817, 7.162, 13.632], [-4.682, 8.953, 13.615], [-8.096, 12.999, 13.628], [-10.865, 14.024, 13.638], [1.463, 4.102, 13.659], [-1.336, 5.02, 13.712], [-0.699, 1.937, 13.713], [-5.313, 12.116, 13.688], [-4.05, 5.866, 13.691], [-7.477, 9.924, 13.677], [-8.696, 16.18, 13.744], [-1.933, 8.089, 13.749], [-9.763, 12.582, 14.72], [-9.147, 9.526, 14.748], [-6.98, 11.641, 14.748], [-6.361, 8.551, 14.736], [0.451, 0.6, 14.804], [-3.592, 7.633, 14.796], [2.6, 2.739, 14.78], [-1.419, 9.83, 14.781], [-0.194, 3.671, 14.812], [-4.217, 10.753, 14.784], [-7.624, 14.769, 14.814], [-0.818, 6.74, 14.861], [-2.952, 4.556, 14.86], [1.974, 5.84, 14.853], [-8.642, 11.246, 15.893], [-6.48, 13.405, 15.908], [-11.386, 12.202, 15.929], [-8.01, 8.168, 15.921], [-9.25, 14.332, 15.928], [-5.257, 7.238, 15.911], [-5.855, 10.309, 15.916], [-3.09, 9.415, 15.929], [0.953, 2.311, 15.931], [-1.836, 3.238, 15.97], [3.113, 4.475, 15.962], [0.333, 5.398, 15.963], [-0.288, 8.485, 15.967], [-2.46, 6.321, 15.978], [0.776, 7.094, 18.182], [-1.391, 4.942, 18.181], [-4.18, 5.869, 18.176], [-2.632, 11.114, 18.154], [-2.013, 8.035, 18.176], [-4.794, 8.946, 18.153], [-7.571, 9.877, 18.146], [-10.338, 10.794, 18.144], [-5.408, 12.024, 18.145], [-8.184, 12.954, 18.144], [-10.96, 13.887, 18.158], [-0.76, 1.848, 18.172], [-8.795, 16.035, 18.16], [1.403, 4.014, 18.168], [-0.303, 8.48, 20.394], [-2.462, 6.317, 20.389], [-5.246, 7.245, 20.386], [-8.023, 8.169, 20.375], [-3.082, 9.408, 20.386], [-5.861, 10.329, 20.376], [-8.64, 11.255, 20.375], [-11.416, 12.179, 20.379], [-6.478, 13.418, 20.376], [-9.254, 14.34, 20.38], [0.938, 2.301, 20.386], [-1.841, 3.228, 20.389], [3.102, 4.463, 20.386], [0.318, 5.387, 20.392], [-2.977, 4.57, 21.528], [-0.816, 6.733, 21.528], [-3.597, 7.661, 21.524], [-6.379, 8.587, 21.52], [-1.436, 9.822, 21.527], [-4.217, 10.749, 21.519], [-6.994, 11.673, 21.514], [-9.772, 12.597, 21.52], [-9.156, 9.511, 21.516], [-7.609, 14.759, 21.518], [2.585, 2.716, 21.522], [-0.196, 3.642, 21.53], [0.424, 0.554, 21.522], [1.967, 5.804, 21.527], [0.832, 7.148, 22.665], [-1.33, 4.988, 22.664], [-4.11, 5.915, 22.664], [-2.57, 11.164, 22.659], [-1.95, 8.077, 22.665], [-4.732, 9.002, 22.66], [-7.509, 9.929, 22.654], [-10.288, 10.853, 22.657], [-5.348, 12.091, 22.654], [-8.126, 13.015, 22.656], [-10.902, 13.941, 22.66], [-0.711, 1.897, 22.663], [-8.74, 16.104, 22.658], [1.452, 4.058, 22.664], [-0.235, 8.527, 24.887], [-2.397, 6.364, 24.886], [-5.179, 7.292, 24.882], [-7.961, 8.222, 24.879], [-3.017, 9.456, 24.882], [-5.8, 10.383, 24.88], [-8.582, 11.31, 24.881], [-11.36, 12.238, 24.885], [-6.419, 13.472, 24.881], [-9.198, 14.4, 24.884], [0.996, 2.353, 24.889], [-1.781, 3.276, 24.889], [3.158, 4.514, 24.889], [0.382, 5.441, 24.889], [0.832, 7.147, 27.115], [-1.329, 4.983, 27.115], [-4.109, 5.91, 27.107], [-2.567, 11.163, 27.102], [-1.945, 8.071, 27.107], [-4.728, 9.001, 27.102], [-7.513, 9.929, 27.103], [-10.296, 10.856, 27.105], [-5.35, 12.09, 27.1], [-8.135, 13.018, 27.106], [-10.913, 13.946, 27.114], [-0.717, 1.897, 27.117], [-8.752, 16.108, 27.114], [1.444, 4.06, 27.117], [-2.976, 4.566, 28.252], [-0.813, 6.729, 28.252], [-3.594, 7.656, 28.241], [-6.376, 8.585, 28.238], [-1.432, 9.819, 28.241], [-4.215, 10.746, 28.236], [-6.999, 11.675, 28.238], [-9.782, 12.601, 28.248], [-9.161, 9.512, 28.239], [-7.62, 14.763, 28.246], [2.573, 2.718, 28.258], [-0.201, 3.641, 28.259], [0.411, 0.555, 28.256], [1.961, 5.804, 28.26], [-0.3, 8.477, 29.388], [-2.461, 6.313, 29.385], [-5.242, 7.242, 29.379], [-8.025, 8.168, 29.373], [-3.078, 9.401, 29.379], [-5.861, 10.332, 29.375], [-8.647, 11.259, 29.382], [-11.428, 12.182, 29.391], [-6.487, 13.421, 29.379], [-9.266, 14.346, 29.391], [0.927, 2.298, 29.402], [-1.845, 3.224, 29.406], [3.089, 4.461, 29.406], [0.316, 5.385, 29.404], [0.774, 7.094, 31.625], [-1.397, 4.945, 31.625], [-4.166, 5.862, 31.605], [-2.62, 11.101, 31.588], [-2.005, 8.023, 31.61], [-4.779, 8.952, 31.587], [-7.57, 9.876, 31.58], [-10.371, 10.808, 31.601], [-5.418, 12.05, 31.581], [-8.209, 12.967, 31.599], [-10.981, 13.88, 31.634], [-0.784, 1.831, 31.645], [-8.818, 16.044, 31.633], [1.385, 3.984, 31.643]]}}], "notes_on_the_results": {"notes": ["in cells 1, 2 and 3 the two interfaces together are rich in the semiconductor's anions, as the search could choose among a face's endings and add atoms; a real contact with fewer to draw on could have another barrier", "a negative interface energy may mean that the two crystals gain by reacting, or may come from where a free chemical potential was put in its range. The barrier is that of the arrangements found, and another search could give a different one", "the search could add or remove atoms at the chemical potentials given, as if from a reservoir, and the interface energy includes what that gained; had the two crystals been their only source, with pure elements left over, the same cells would give 1.72 J/m², or less if those elements reacted in turn", "the calculated gap is 0.2 to 0.4 eV narrower than the measured one"]}, "run_times": ["structure search with the learned potential PET-MAD, 3 runs (219 to 327 atoms): 1,422 to 1,615 s each on 16 vCPUs (AMD EPYC).", "r²SCAN relaxation in our DFT code, 3 runs (219 to 327 atoms): 275 to 729 s each on 60 vCPUs (AMD EPYC, Intel Xeon).", "r²SCAN single point in our DFT code (219 atoms): 501 s on 60 vCPUs (AMD EPYC).", "r²SCAN single point in our DFT code, 2 runs (312 to 327 atoms): 364 to 464 s each on 60 vCPUs (Intel Xeon)."]}